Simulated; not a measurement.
{"formula": "Tl2Cd2(SO4)3", "space_group": "P2_13", "property": "the elastic constants, and the bulk, shear and Young's moduli", "method": {"name": "small strains, starting from the crystal as relaxed in BEEF-vdW", "program": "VASP 6.6.1", "run_in": "BEEF-vdW", "as_run": ["VASP strained the relaxed crystal, in BEEF-vdW."], "in_general": "The cell is strained slightly along each independent direction, its atoms are relaxed, and the elastic constants are read from the stresses, in the ground state's own method and magnetic order. The moduli are Hill's means for a dense polycrystal at 0 K. They say how a perfect crystal gives at first, and nothing of when it yields or breaks. Our DFT code, VASP or ABINIT gives the forces and stresses, and our own scripts fit the constants to them. Outside our DFT code they also relax the atoms, and they correct VASP's stress for its cutoff."}, "notes": ["VASP strained the relaxed crystal, in BEEF-vdW."], "caution": "Some of these results are doubtful; see the notes after them.", "structure": {"cell": {"a": 10.659}, "sites": [["Tl", "4a", 0.0527, 0.0527, 0.0527], ["Tl", "4a", 0.8148, 0.8148, 0.8148], ["Cd", "4a", 0.3305, 0.3305, 0.3305], ["Cd", "4a", 0.5864, 0.5864, 0.5864], ["S", "12b", 0.0146, 0.2248, 0.3752], ["O", "12b", -0.0047, 0.5936, 0.1751], ["O", "12b", 0.0132, 0.0682, 0.74], ["O", "12b", 0.0279, 0.8138, 0.2229], ["O", "12b", 0.0864, 0.8536, 0.7517]], "relaxed_in": "BEEF-vdW", "starting_structure": "a measured one from the Crystallography Open Database"}, "values": {"bulk_modulus_in_GPa": null, "shear_modulus_in_GPa": null, "Young's_modulus_in_GPa": null}, "notes_on_the_results": {"notes": ["Stiffness: a strain of about 1% moves atoms by up to 0.36 Å, too far for the stresses to be taken as linear in it, so there are no reliable elastic constants. The crystal is very soft along that motion, or unstable. Atoms of the site O2 move furthest, one of them roughly along [1−20], under the strain ε₂ = +1%, ε₅ = −1.5%.", "A linear fit to the stresses all the same gives, in GPa, C₁₁ = 65.2, C₁₂ = 33.0, C₄₄ = 15.0 (atoms relaxed under strains of about 1%). Hill's mean of those gives a bulk modulus of 43.8 GPa and a shear modulus of 15.5 GPa. These numbers may be far off, and don't count as results."]}, "run_times": {"this_calculation": ["The learned potential PET-OMat, finite-difference Hessian to precondition DFT's relaxation, 2 runs (76 atoms): 53 to 55 s each on 4 vCPUs (AMD EPYC).", "VASP, BEEF-vdW relaxation in a fixed cell for the elastic constants, unconverged (76 atoms, 3×3×3 k-mesh, 26 steps): 9.7 h on 32 vCPUs (Intel Xeon).", "VASP, BEEF-vdW single point for the elastic constants (76 atoms, 3×3×3 k-mesh): 44 min on 32 vCPUs (AMD EPYC).", "VASP, BEEF-vdW relaxation in a fixed cell for the elastic constants (76 atoms, 3×3×3 k-mesh, 15 steps): 4.3 h on 32 vCPUs (AMD EPYC).", "Together these used 472 vCPU-hours."]}}